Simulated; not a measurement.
{"formula": "TlCrWO6", "space_group": "P312", "property": "band gap", "method": {"name": "HSE06, without phonons or spin–orbit coupling, but for the values that name the coupling", "program": "dft", "known_error": "In our tests on 44 magnetic insulators of 3d metals, HSE06 missed the measured gap, mostly an edge of absorption, by 0.7 eV on average, and was usually too wide."}, "notes": ["Whether the gap is direct is judged in the zone of the magnetic cell, which is twice as large as the crystal's primitive cell and folds its bands.", "That is with the moments along c, and is only an estimate, since a magnet's band edges may be other states in the two methods.", "The remaining notes are on the crystal's structure and ground state.", "r²SCAN+U can choose the wrong magnetic order, or give one to a crystal that really has none."], "structure": {"cell": {"a": 5.12, "c": 4.734}, "sites": [["Tl", "1a", 0, 0, 0], ["Cr", "1d", "1/3", "2/3", 0.5], ["W", "1f", "2/3", "1/3", 0.5], ["O", "6l", 0.3668, 0.0088, 0.7228]], "relaxed_in": "r²SCAN+U (U = 1 eV on Cr and 3 eV on W)", "starting_structure": "a calculated one from the Alexandria database"}, "values": {"band_gap_eV": 2.12, "gap_type": "indirect", "least_direct_gap_eV": 2.18, "band_gap_with_spin_orbit_eV": 2.05, "sizes_of_the_largest_moments_within_atomic_spheres_μB": {"Cr": 2.43}}, "ground_state": {"method": "r²SCAN+U", "program": "dft", "energy_above_hull_meV_per_atom": 31, "band_gap_eV": 1.14, "band_gap_with_spin_orbit_eV": 1.07, "magnetic_order": "antiferromagnetic"}, "notes_on_the_results": {"notes": ["The gap with spin–orbit coupling is HSE06's, less the 0.07 eV that the coupling takes from the gap in r²SCAN+U on this structure."]}, "run_times": {"this_property": ["HSE06 single point with band energies (18 atoms, 48 k-points, bands at 4 k-points, spin-polarised): 1.9 min on 16 vCPUs (Intel Xeon)."]}}